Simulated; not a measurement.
{"formula": "Cs2Cd2Se2S", "space_group": "C2/m", "property": "band gap", "method": {"name": "HSE06, without phonons or spin–orbit coupling, but for the values that name the coupling", "program": "dft", "known_error": "In our tests on 150 semiconductors to which it gave 1 to 4 eV, HSE06 missed the measured gap by 0.3 eV on average, and was up to about 1 eV too narrow in ionic ones."}, "values": {"band_gap_eV": 2.37, "gap_type": "direct", "valence_top_at": "Γ", "conduction_bottom_at": "Γ", "least_direct_gap_eV": 2.37, "band_gap_with_spin_orbit_eV": 2.34}, "structure": {"cell": {"a": 14.252, "b": 4.4, "c": 8.711, "beta": 122.62}, "sites": [["Cs", "4i", 0.4371, 0, 0.6627], ["Cd", "4i", 0.1932, 0, 0.0742], ["Se", "4i", 0.1876, 0, 0.7515], ["S", "2a", 0, 0, 0]], "relaxed_in": "r²SCAN+rVV10", "starting_structure": "a calculated one from the Alexandria database"}, "ground_state": {"method": "r²SCAN+rVV10", "program": "dft", "energy_above_hull_meV_per_atom": 19, "band_gap_eV": 1.82, "magnetic_order": "none"}, "notes_on_the_results": {"notes": ["The gap with spin–orbit coupling is HSE06's, less the 0.03 eV that the coupling takes from the gap in r²SCAN on this structure."]}, "run_times": {"this_property": ["HSE06 single point with band energies (7 atoms, 45 k-points, bands at 5 k-points): 15 s on 16 vCPUs (Intel Xeon).", "r²SCAN single point, 2 runs (7 atoms): 7 s (45 k-points) and 12 s (189 k-points) on 4 vCPUs (Intel Xeon).", "r²SCAN single point with band energies, 2 runs (7 atoms, 45 k-points): 11 s (bands at 5 k-points) and 24 s (bands at 89 k-points) on 4 vCPUs (Intel Xeon).", "r²SCAN+SOC single point with band energies (7 atoms, 45 k-points, with a search for the band edges over many further k-points): 14 s on 16 vCPUs (Intel Xeon).", "Together these used 11 vCPU-minutes.", "Of these, the runs added for a study of the band edges with spin–orbit coupling (methods run: r²SCAN, r²SCAN+SOC) used 7.3 vCPU-minutes.", "A calculation may also rest on runs that weren't added for it."]}}